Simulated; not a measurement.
{"formula": "Y3Mg9Rh2", "space_group": "Immm", "property": "plasma frequency and Fermi velocity", "method": {"name": "r²SCAN", "program": "The DFT code and BoltzTraP2 26.3.1", "known_error": "In our tests on 28 metals, its plasma frequencies missed the measured ones by 13% in the median and were mostly too high, most of all in the magnets Fe and FeSn, at 1.7 and 2.6 times the measured."}, "notes": ["BoltzTraP2 interpolated the bands from 5541 irreducible k-points. The sums over the Fermi surface are at 300 K, without spin–orbit coupling. The plasma frequency is Drude's, unscreened. All electrons are taken to have one mean free path λ, which isn't calculated. Correlations that make electrons heavier are left out."], "values": {"plasma_frequency_eV": 2.98, "rms_fermi_velocity_1e5_m_per_s": 3.45, "resistivity_times_mean_free_path_1e-16_ohm_m2": 21.0, "lowest_plasma_frequency_eV": 2.81, "highest_plasma_frequency_eV": 3.11, "resistivity_times_mean_free_path_along_best_axis_1e-16_ohm_m2": 19.3, "resistivity_times_mean_free_path_along_worst_axis_1e-16_ohm_m2": 22.1}, "structure": {"cell": {"a": 4.899, "b": 10.7, "c": 12.055}, "sites": [["Y", "2a", 0, 0, 0], ["Y", "4i", 0, 0, 0.3112], ["Mg", "2d", 0.5, 0, 0.5], ["Mg", "8l", 0, 0.2787, 0.1271], ["Mg", "8l", 0, 0.3614, 0.369], ["Rh", "4h", 0, 0.154, 0.5]], "relaxed_in": "r²SCAN", "starting_structure": "a calculated one from the Alexandria database"}, "ground_state": {"method": "r²SCAN", "program": "dft", "energy_above_hull_meV_per_atom": 98, "magnetic_order": "none"}, "notes_on_the_results": {"notes": ["The plasma frequency is 3.11 eV along a, 3.01 along c and 2.81 along b, with a root mean square of 2.98. On their own k-mesh, these sums have 0.64 states per eV and atom at the Fermi level.", "The resistivity times λ is 19.3 × 10⁻¹⁶ Ω m² along a, 21.8 along c and 22.1 along b, with a harmonic mean of 21.0."]}, "run_times": {"this_property": ["r²SCAN single point with band energies, 15 runs (14 atoms, 144 k-points): from 13 s (bands at 54 k-points) to 91 s (bands at 1,385 k-points) on 16 vCPUs, summing to 12 min.", "BoltzTraP2, band interpolation and Boltzmann transport, 5 runs (14 atoms): from 3 s (8 bands, 54 irreducible k-points) to 23 s (9 bands, 2,106 irreducible k-points) on 4 vCPUs (Intel Xeon), summing to 38 s.", "BoltzTraP2, band interpolation and Boltzmann transport (14 atoms, 9 bands, 5,541 irreducible k-points): 89 s on 32 vCPUs (AMD EPYC).", "Together these used 4.0 vCPU-hours."]}}